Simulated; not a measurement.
{"property": "capture of carriers at a defect's level", "host": "monoclinic HfO₂", "formula": "HfO2", "space_group": "P2_1/c", "defect": "Ba on a site of Hf next to Sr on a site of Hf", "symbol": "Ba_Hf–Sr_Hf", "level": "(-2/-3)", "method": "Every value is calculated by DFT, and not measured, in our plane-wave PAW DFT code. Each is under its method's name: the screened hybrid HSE06; DD-r²SCAN, which is r²SCAN with a share of 1/ε∞ = 0.22 of unscreened exact exchange; the middle-range hybrid HISS; or plain r²SCAN, whose gap is too narrow. The cell has 144 sites, on r²SCAN's lattice, with one mean-value k-point and smooth cutoffs centred on 510 eV (HSE06 and HISS) and 540 eV (DD-r²SCAN and r²SCAN). Each charge's start came from a search of many sites, shapes and spins in r²SCAN and HSE06, on an earlier build. HSE06 relaxed those starts. To find two states that a downhill path joins, one charge's structure is then given the other charge and relaxed. Each method relaxed both states at those spins, and followed each along the line through the minima, with closed shells kept unpolarised. Lower electronic states were searched for at both minima's structures, and not at the other points. The points take a looser SCF tolerance than the default, which moved a test's energy by under 0.2 meV. Where the carrier leaves its orbital on the defect, the difference of the two curves is extended as a straight line. Levels have Kumagai and Oba's correction (Phys. Rev. B 89, 195205), and count from that method's own band edges. The ions beyond the cell are added, as a second vibration that a point charge displaces, to the relaxation energies, Huang–Rhys factors, light, barriers and cross-sections. Cross-sections follow Alkauskas, Yan and Van de Walle (Phys. Rev. B 90, 075202), on each method's anharmonic curves. All take HSE06's electron–phonon coupling with the bands within 26 meV of the edge, uncorrected for the cell's charge, and a point charge's Sommerfeld factor at HSE06's harmonic mean mass. That analysis is by our own code. There is no spin–orbit coupling, dispersion term, vibrational entropy or narrowing of the gap by vibrations.", "lab_check": {"result": "This kind missed most of the marks that were set before it was compared with measurements. Only its levels passed. The figures are HSE06's, mostly for Si, Ge and GaN, and no gate oxide or silicon nitride was checked.", "levels": "Passed in HSE06 and DD-r²SCAN, and missed in the other two. 55 of 57 were found, and missed by 0.13 eV on average (10% of the gap), and by up to 0.67. DD-r²SCAN's missed by 0.13, HISS's by 0.18 and r²SCAN's by 0.28. Differences within a host missed by 0.14 eV, which is 90% of their mean size, though those over 0.2 eV had the right sign in 93% of pairs. The only three in oxides (Ga₂O₃ and ZnO) were all about 0.4 eV too shallow (34 to 71% of their depth). HSE06's gaps of GaN and AlN are 8% too narrow, and the other hybrids' 5 to 16% too wide. Oxides' gaps may be further off.", "relaxation_energies": "Missed. 20 were too large by 0.17 eV on average (53% of the measured mean), as an offset and not a factor, and the other hybrids' were larger still. In GaN about 0.07 eV of that comes from how the measured ones are defined. Changes within a host were good to 28%, and those over 0.1 eV had the right sign in 96% of pairs. Ten phonon energies were 37% too low, largely as they leave out the ions beyond the cell.", "light": "Missed. All 16 energies were too low, by 0.45 eV on average (17%; DD-r²SCAN's missed by 12% and HISS's by 11%) and by up to 1.3 in ZnO, though changes over 0.2 eV within a host all had the right sign. Ten widths in GaN were within 11% on average, but their order was unreliable.", "cross_sections": "Missed badly. 30 of 44 got a value. The 16 that release under three times their relaxation energy were off by a median factor of 10, and by up to 10⁵. The other 14 were off by a median factor of about 6,000, and by up to 10¹⁰ or more, nearly all too low, as were all 7 at attractive centres.", "barriers": "Missed. The cross-sections' own had a value for only 11, which missed by 0.02 eV on average, or as much as their size. Of the 16 classical barriers on the curves, 8 were under 0.1 eV, and the rest were 0.12 to 2.3 eV. So a high barrier or a small cross-section here doesn't show that the real capture is slow."}, "known_error": "A random sample, of 69 levels of 25 defects, was repeated in HSE06 in a cell about twice as large, at one k-point. In gaps over 2 eV the levels moved by 0.3% of the gap on average, the relaxation energies by 1.5% of their mean and the barriers by 5% of theirs. In narrower gaps those were 1.3%, 7% and 27%, the last mostly in a few cases. Cross-sections typically moved under twofold, but at worst by over 10⁵ (in Ge). By the later, fuller set of those repeats, about one in nine distances between the minima, and one in seven Huang–Rhys factors, moved by 10% or more. Searching 26 crossings in all coordinates changed their barriers by about 20% of their mean, and lowered 5 by over 0.1 eV. In a small cell, VASP's HSE06 repeated 172 sums of the two relaxation energies to 0.3% of their mean in the wider gaps, and to 0.5% in the narrower. In one more it ended in another electronic state, and was 55% higher. A barrier that rests on an extended curve is rough. Searching 61 defects again, with three times the random moves, found a lower state at 7 of their 183 stable charges (4%).", "definitions": "Q is the mass-weighted distance along the straight line from the higher charge's minimum (x = 0) to the lower's (x = 1). A charge's relaxation energy is its energy at the other's structure above its own minimum. Its phonon energy is from the cell's curvature along Q about that minimum, and its Huang–Rhys factor counts the phonons in its relaxation. A barrier on the curves is the least classical energy at which the two states meet, with the carrier at its band's edge. Tunnelling or a crossing off the line can make a real activation energy far lower, and a repulsive centre's field adds to it. Marcus's is (released − λ)²/4λ, for the mean relaxation energy λ, where the two are within twofold. A capture is inverted if it releases more than the final charge's relaxation energy. Light's energies are vertical ones, between the level and that band's edge. They're given where they lie in the gap and both charges keep the carrier on the defect, and don't show that it glows. A width is at half height, for a Gaussian. It takes one vibration along the line for all those in the cell, and so is narrower than they would give wherever soft and stiff ones both take part. A cross-section is for direct capture by many phonons alone, into one final structure, and is the coefficient over √(3kT/m), with the density-of-states mass. It leaves out capture through excited or hydrogen-like states, other vibrations, Auger capture and light, so a real one can be far larger. The carrier is taken to be in its band, though many oxides trap holes by themselves. A host's atom between the sites, with an empty site beside it, has sometimes just swung aside by about 1 Å, with its bonds whole. A small v is a vacancy.", "notes_with_values_in_HSE06_unless_they_name_another_method": ["In this host HSE06 traps a hole with no defect, about 0.11 eV from its band's edge. So a defect binds one only by as much as its level is deeper than that.", "Some of these results are doubtful; see the notes after them."], "band_gap_eV": {"HSE06": 5.72, "DD-r²SCAN": 6.58, "HISS": 6.58, "r²SCAN": 4.59}, "level_above_valence_band_eV": {"HSE06": 2.11, "DD-r²SCAN": 2.4, "HISS": 2.7, "r²SCAN": 1.14}, "distance_between_the_minima_u½Å": {"HSE06": 5.0, "DD-r²SCAN": 5.06, "HISS": 5.25, "r²SCAN": 5.04}, "longest_move_of_an_atom_Å": {"HSE06": 0.51, "DD-r²SCAN": 0.52, "HISS": 0.55, "r²SCAN": 0.5}, "part_of_each_relaxation_energy_from_ions_beyond_the_cell_eV": 0.28, "states": [{"charge": -2, "net_spin_μB": 0, "structure_in_HSE06": "One Ba lies 0.61 Å from a 7-fold site of Hf, with 9 O at 2.36 to 3.14 Å. One Sr lies 0.42 Å from a 7-fold site of Hf, with 7 O at 2.23 to 2.74 Å. One O lies between the sites, with 1 O at 1.45 Å, 2 Hf at 2.07 to 2.52 Å, 1 Sr at 2.27 Å and 1 Ba at 2.61 Å. A 3-fold site of O is empty, 1.51 Å from the Ba, 2.38 Å from the Sr and 1.19 Å from the O.", "relaxation_energy_eV": {"HSE06": 2.22, "DD-r²SCAN": 2.38, "HISS": 2.9, "r²SCAN": 1.27}, "phonon_energy_meV": {"HSE06": 42, "DD-r²SCAN": 42, "HISS": 45, "r²SCAN": 38}, "Huang_Rhys_factor": {"HSE06": 49.0, "DD-r²SCAN": 53.0, "HISS": 62.0, "r²SCAN": 29.0}}, {"charge": -3, "net_spin_μB": 1, "structure_in_HSE06": "One Ba lies 0.44 Å from a 7-fold site of Hf, with 9 O at 2.38 to 3.30 Å. One Sr lies on a 7-fold site of Hf, with 7 O at 2.26 to 2.60 Å. One O lies between the sites, with 2 O at 2.06 to 2.36 Å, 2 Hf at 2.07 to 2.44 Å, 1 Sr at 2.28 Å and 1 Ba at 2.42 Å. A 3-fold site of O is empty, 1.67 Å from the Ba, 2.21 Å from the Sr and 1.02 Å from the O.", "relaxation_is_a_rough_one_from_an_extended_curve_in": "HSE06, HISS and r²SCAN", "relaxation_energy_eV": {"HSE06": 4.18, "DD-r²SCAN": 4.28, "HISS": 4.63, "r²SCAN": 3.78}, "phonon_energy_meV": {"HSE06": 29, "DD-r²SCAN": 29, "HISS": 28, "r²SCAN": 27}, "Huang_Rhys_factor": {"HSE06": 140.0, "DD-r²SCAN": 140.0, "HISS": 160.0, "r²SCAN": 130.0}}], "electron_capture": {"reaction": "Ba_Hf–Sr_Hf(-2) + e⁻ → Ba_Hf–Sr_Hf(-3)", "centre": "repulsive", "energy_released_eV": {"HSE06": 3.61, "DD-r²SCAN": 4.18, "HISS": 3.88, "r²SCAN": 3.44}, "barrier_rests_on_an_extended_curve_in": "HSE06, HISS and r²SCAN", "barrier_on_the_curves_eV": {"HSE06": 0.02, "DD-r²SCAN": 0.0, "HISS": 0.03, "r²SCAN": 0.01}, "Marcus's_barrier_eV": {"HSE06": 0.01, "DD-r²SCAN": 0.05, "HISS": 0.0}, "absorbed_light_that_frees_the_carrier_eV": {"DD-r²SCAN": 6.56}, "no_cross_section": "No usable electron–phonon coupling was obtained."}, "hole_capture": {"reaction": "Ba_Hf–Sr_Hf(-3) + h⁺ → Ba_Hf–Sr_Hf(-2)", "centre": "attractive", "energy_released_eV": {"HSE06": 2.11, "DD-r²SCAN": 2.4, "HISS": 2.7, "r²SCAN": 1.14}, "barrier_on_the_curves_eV": {"HSE06": 0.01, "DD-r²SCAN": 0.0, "HISS": 0.01, "r²SCAN": 0.01}, "Marcus's_barrier_eV": {"HSE06": 0.09, "DD-r²SCAN": 0.06, "HISS": 0.08}, "no_cross_section": "No usable electron–phonon coupling was obtained."}, "agreement_between_methods": {"the_level_lies": {"in the gap's lower half": "HSE06, DD-r²SCAN, HISS and r²SCAN"}, "the_lower_barrier_on_the_curves_is": {"neither, within 0.05 eV or both too high": "HSE06, DD-r²SCAN, HISS and r²SCAN"}, "the_electron's_capture_is": {"not inverted": "HSE06, DD-r²SCAN, HISS and r²SCAN"}, "the_hole's_capture_is": {"not inverted": "HSE06, HISS and r²SCAN", "inverted": "DD-r²SCAN"}, "range_of_λ_among_the_hybrids_as_percent_of_its_mean": 16}, "atoms_in_HSE06": {"orbital_that_takes_the_carrier": "By Löwdin's projections at x = 0.4 and one k-point, which can make like atoms differ, it has 45% on O1 (mostly p) and 40% on O2 (mostly p), and 2% on the half of the atoms that is furthest from the defect.", "bonds_and_near_distances_that_change_most_Å_from_-2_to_-3": ["O2–O1 1.452 → 2.058", "O6–Ba1 3.008 → 3.231", "Hf3–O2 2.312 → 2.116", "Ba1–O1 2.607 → 2.422", "O3–Ba1 3.136 → 3.298", "O11–Ba1 2.859 → 2.714"], "columns": "atom | place at x = 0, in Å from the defect's middle | move to x = 1, in Å | moments at x = 0 and 1, in μB | Bader charges likewise", "nearest_atoms": ["Ba1 | 1.52 0.99 0.17 | 0.16 0.08 -0.02 | 0.00 0.04 | 1.58 1.56", "Sr1 | -0.89 -1.62 0.61 | -0.03 0.17 -0.15 | 0.00 0.00 | 1.57 1.57", "O1 | -0.90 0.34 -0.55 | 0.22 0.36 0.28 | 0.00 0.57 | -0.74 -0.99", "O2 | -2.11 -0.03 -1.26 | -0.12 -0.08 -0.09 | 0.00 0.32 | -0.78 -1.20", "Hf1 | -0.48 1.05 -2.44 | -0.08 -0.04 0.13 | 0.00 0.00 | 2.70 2.71", "O3 | 1.29 -2.10 0.67 | -0.07 -0.06 0.03 | 0.00 0.00 | -1.38 -1.38", "O4 | -2.25 -3.00 1.77 | 0.07 0.06 -0.04 | 0.00 0.00 | -1.40 -1.40", "O5 | -1.73 -2.84 -1.14 | 0.00 -0.03 0.00 | 0.00 0.00 | -1.41 -1.41", "O6 | 0.05 -0.39 2.40 | -0.05 -0.06 0.05 | 0.00 0.00 | -1.38 -1.37", "O7 | 0.79 3.15 0.75 | 0.01 0.03 0.00 | 0.00 0.00 | -1.35 -1.34", "O8 | 2.89 -0.26 1.69 | 0.00 -0.04 0.02 | 0.00 0.00 | -1.38 -1.38", "O9 | -1.58 2.63 -1.03 | -0.07 0.08 -0.02 | 0.00 0.00 | -1.41 -1.40", "O10 | -2.60 -0.05 1.58 | -0.03 0.01 0.01 | 0.00 0.00 | -1.41 -1.41", "Hf2 | -3.09 1.41 0.09 | 0.07 -0.06 -0.06 | 0.00 0.00 | 2.76 2.77", "O11 | 3.61 2.52 -1.03 | 0.02 0.00 -0.01 | 0.00 0.00 | -1.40 -1.40", "Hf3 | -2.74 -1.77 -2.65 | -0.01 0.04 0.03 | 0.00 0.02 | 2.74 2.75"]}, "curves_in_HSE06": {"columns": "x | Q in u½Å | the cell's energy in eV above its own minimum, of Ba_Hf–Sr_Hf(-2) | of Ba_Hf–Sr_Hf(-3). Brackets mark a point that the curve leaves out, as one charge's electrons are changing their state there or before it, and a dash one that wasn't obtained.", "points": ["-0.56 | -2.79 | 2.643 | –", "-0.43 | -2.17 | 1.440 | –", "-0.30 | -1.52 | 0.634 | –", "-0.18 | -0.92 | 0.210 | (4.308)", "0.00 | 0.00 | 0.000 | (3.823)", "0.20 | 1.00 | 0.179 | 2.363", "0.40 | 2.00 | 0.602 | 1.208", "0.60 | 3.00 | 1.122 | 0.485", "0.80 | 4.00 | 1.591 | 0.110", "1.00 | 5.00 | 1.941 | 0.000", "1.22 | 6.10 | 2.238 | 0.112", "1.52 | 7.59 | (2.630) | 0.562", "1.85 | 9.23 | (3.252) | 1.237", "2.34 | 11.68 | – | 3.101"]}, "host_crystal": {"primitive_cell_Å": ["5.1136 0.0000 -0.0068", "0.0000 5.1816 0.0000", "-0.8647 0.0000 5.2237"], "supercell_matrix": [[-1, 2, -1], [1, 2, 1], [2, -1, -1]], "nearest_image_Å": 12.4, "means_over_directions_in_r²SCAN": {"optical_permittivity": 4.55, "static_permittivity": 17.6, "mean_longitudinal_optical_phonon_meV": 83}, "masses_of_one_band_and_valley_in_HSE06": {"electron": {"density_of_states": 1.6, "harmonic_mean": 1.3}, "hole": {"density_of_states": 3.1, "harmonic_mean": 2.7}}}, "notes_on_the_results": {"notes_with_values_in_HSE06_unless_they_name_another_method": ["This Ba_Hf–Sr_Hf(-2) lies 0.18 eV above the lowest that was found at that charge, and so is metastable. The level between the two charges' lowest states is at 2.29 eV from the valence band's edge.", "At the other charge's structure Ba_Hf–Sr_Hf(-2) has a lower electronic state than the one whose values are given: by 0.47 eV in HSE06 (net spin 0 μB), 0.61 eV in DD-r²SCAN (net spin 0 μB), 0.65 eV in HISS (net spin 0 μB) and 0.33 eV in r²SCAN (net spin 0 μB).", "Ba_Hf–Sr_Hf(-3) is never the lowest charge (a negative U), by at least 0.06 eV: -2 and -4 are equal at 2.23 eV from the valence band's edge."]}, "run_times": ["HSE06 relaxation and search for lower electronic states in our DFT code, 4 runs (144 atoms): 31 to 40 s each on one H100.", "HSE06 in our DFT code: both charges' relaxations, the points of both curves, and the searches for lower electronic states (144 atoms): 285 s on one H100.", "HSE06 relaxation of the perfect supercell, and band edges in the primitive cell, in our DFT code (144 atoms): 19 s on one H200.", "HSE06 electron–phonon couplings with the band edges in our DFT code (144 atoms): 71 s on one H100.", "DD-r²SCAN in our DFT code: both charges' relaxations, the points of both curves, and the searches for lower electronic states (144 atoms): 369 s on one H100.", "DD-r²SCAN relaxation of the perfect supercell, and band edges in the primitive cell, in our DFT code (144 atoms): 17 s on one H200.", "HISS in our DFT code: both charges' relaxations, the points of both curves, and the searches for lower electronic states (144 atoms): 343 s on one H100.", "HISS relaxation of the perfect supercell, and band edges in the primitive cell, in our DFT code (144 atoms): 49 s on one H200.", "r²SCAN in our DFT code: both charges' relaxations, the points of both curves, and the searches for lower electronic states (144 atoms): 1,245 s on 32 vCPUs (Intel Xeon 6975P-C).", "r²SCAN relaxation of the perfect supercell, and band edges in the primitive cell, in our DFT code (144 atoms): 20 s on 32 vCPUs (AMD EPYC)."]}